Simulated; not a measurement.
{"formula": "Li2ZrO3", "space_group": "C2/c", "property": "Seebeck coefficient against doping and temperature", "of": {"carriers": "holes"}, "method": {"name": "Boltzmann equation at a constant relaxation time, on r²SCAN's bands with spin–orbit coupling", "program": "The DFT code and BoltzTraP2 26.3.1", "known_error": "In our only tests with gaps over 1 eV in r²SCAN, on three oxides and TiCoSb, whose gaps reach 2.2 eV, it fell short of all 14 measured coefficients, typically by a third."}, "notes": ["BoltzTraP2 interpolated the bands from 362 k-points that symmetry leaves distinct, and misses further points near the edges by about 1 meV.", "Each mass is that of one parabolic band with as many holes and the same conductivity or Seebeck coefficient.", "The values without an axis are for grains of all orientations side by side. In so low a symmetry the axes are the conductivity's principal ones, which are found anew at each doping and temperature.", "While one sign of carrier conducts, the coefficient depends on how the relaxation time changes with energy, and not on its length. The second set of values has scattering in proportion to the density of states, which in doped crystals missed measurements by more, nearly always falling short, and sometimes had the wrong sign.", "Doping only moves the Fermi level in the static crystal's bands, which is crude at 10²¹ per cm³. Phonon drag and polarons are left out, and whether the crystal can be so doped or so heated isn't calculated.", "The remaining notes are on the crystal's structure and ground state.", "The gap in r²SCAN is typically 20 to 30% too narrow, by our tests."], "caution": "Some of these results are doubtful; see the notes after them.", "values": {"net_doping_per_cm3": [1e+18, 1e+19, 1e+20, 1e+21], "seebeck_coefficient_microvolt_per_K": {"300 K": [668, 472, 285, 151], "600 K": [822, 624, 427, 243], "900 K": [882, 684, 486, 292]}, "seebeck_coefficient_with_scattering_by_density_of_states_microvolt_per_K": {"300 K": [543, 347, 164, 37], "600 K": [692, 494, 299, 126], "900 K": [778, 580, 383, 196]}, "seebeck_coefficient_by_axis_microvolt_per_K": {"best conducting": {"300 K": [635, 438, 254, 180], "600 K": [853, 654, 457, 268], "900 K": [895, 697, 499, 302]}, "second": {"300 K": [708, 511, 324, 137], "600 K": [794, 596, 401, 222], "900 K": [863, 664, 467, 275]}, "third": {"300 K": [678, 480, 288, 128], "600 K": [807, 609, 412, 228], "900 K": [880, 682, 484, 292]}}, "conductivity_over_relaxation_time_1e18_per_ohm_m_s": {"300 K": [0.012, 0.12, 1.2, 9.6], "600 K": [0.0079, 0.079, 0.78, 7.2], "900 K": [0.006, 0.06, 0.6, 5.7]}, "conductivity_over_relaxation_time_by_axis_1e18_per_ohm_m_s": {"best conducting": {"300 K": [0.016, 0.16, 1.4, 11], "600 K": [0.0098, 0.098, 0.97, 9.5], "900 K": [0.0082, 0.082, 0.82, 8.0]}, "second": {"300 K": [0.011, 0.11, 1.1, 9.6], "600 K": [0.0079, 0.079, 0.77, 6.7], "900 K": [0.0054, 0.054, 0.53, 5.0]}, "third": {"300 K": [0.01, 0.1, 1.0, 8.4], "600 K": [0.0061, 0.061, 0.61, 5.4], "900 K": [0.0045, 0.045, 0.44, 4.2]}}, "fermi_level_below_the_valence_band_top_eV": {"300 K": [-0.12, -0.06, 0.0, 0.08], "600 K": [-0.34, -0.22, -0.1, 0.02], "900 K": [-0.59, -0.41, -0.23, -0.05]}, "conductivity_mass_in_electron_masses": {"300 K": [2.3, 2.3, 2.4, 2.9], "600 K": [3.6, 3.6, 3.6, 3.9], "900 K": [4.7, 4.7, 4.7, 4.9]}, "seebeck_mass_in_electron_masses": {"300 K": [3.9, 3.9, 4.2, 6.1], "600 K": [6.3, 6.4, 6.4, 6.9], "900 K": [6.7, 6.8, 6.8, 6.8]}, "highest_power_factor_over_relaxation_time_1e10_W_per_m_K2_s": {"300 K": 22, "600 K": 43, "900 K": 49}, "doping_at_that_power_factor_per_cm3": {"300 K": 1e+21, "600 K": 1e+21, "900 K": 1e+21}, "seebeck_coefficient_at_that_power_factor_microvolt_per_K": {"300 K": 151, "600 K": 243, "900 K": 292}, "gap_of_these_bands_eV": 4.47}, "structure": {"cell": {"a": 5.371, "b": 9.034, "c": 5.397, "beta": 112.03}, "sites": [["Li", "4e", 0, 0.2413, 0.25], ["Li", "4e", 0, 0.925, 0.25], ["Zr", "4e", 0, 0.5913, 0.25], ["O", "4c", 0.25, 0.25, 0], ["O", "8f", 0.2309, 0.4243, 0.5127]], "relaxed_in": "r²SCAN", "starting_structure": "a calculated one from the Materials Project"}, "ground_state": {"method": "r²SCAN", "program": "dft", "energy_above_hull_meV_per_atom": 0, "magnetic_order": "none"}, "notes_on_the_results": {"notes": ["The bands have a gap of 4.47 eV, against a gap of 4.47 eV without spin–orbit coupling.", "Within 0.3 eV of their top, the valence bands have maxima at Γ (one valley), at the zone-boundary point k = (0, 1, 0) (one valley, 0.02 eV lower), at Γ (one valley, 0.12 eV lower), at the zone-boundary point k = (0.5, 0.5, −0.5) (2 valleys, 0.12 eV lower) and further off at other points. Here k is in the reciprocal axes of the conventional cell. Valleys with a barrier of under 15 meV between them count as one.", "The highest power factor is sought among the dopings of 10¹⁷ to 10²¹ per cm³ that give the coefficient the carriers' own sign, and leave the Fermi level within 0.5 eV of the gap. At 300, 600 and 900 K it is still rising at one of those limits."]}, "run_times": {"this_property": ["r²SCAN+SOC single point with band energies, 3 runs (12 atoms, 84 k-points): from 10 s (bands at 53 k-points) to 21 s (bands at 247 k-points) on 16 vCPUs (AMD EPYC), summing to 42 s.", "BoltzTraP2, band interpolation and Boltzmann transport (12 atoms, 11 bands, 362 irreducible k-points): 10 s on 4 vCPUs (Intel Xeon).", "BoltzTraP2, band interpolation and search for valleys (12 atoms, 11 bands, 362 irreducible k-points): 4 s on 4 vCPUs (Intel Xeon).", "Together these used 12 vCPU-minutes."]}}